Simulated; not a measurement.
{"formula": "Tl2Fe(CO3)2", "space_group": "C2/m", "property": "refractive index and optical absorption", "method": {"name": "r²SCAN+U+rVV10 by independent particles, moved to HSE06's gap, without excitons, local fields, phonons or spin–orbit coupling", "program": "dft", "known_error": "We have no test on magnets, and in our tests on 54 other crystals with direct gaps over 1.2 eV, it missed the refractive index measured below the gap by 3% on average."}, "notes": ["In a magnet one shift for all transitions is crude, and those within an ion's own shell, which colour many such crystals, are missing. If p, d or f levels of Tl form a band edge, spin–orbit coupling mixes them, which can brighten a weak or forbidden transition, though not one that parity forbids, and can shrink the spread between polarisations.", "Spin–orbit coupling, which is left out, narrows the band gap by an estimated 0.19 eV, and may move the onsets by as much.", "The onsets share the error of HSE06's gap. In our tests on 44 magnetic insulators of 3d metals, HSE06 missed the measured gap, mostly an edge of absorption, by 0.7 eV on average, and was usually too wide.", "The remaining notes are on the crystal's structure and ground state.", "In our tests on oxides, the gap in r²SCAN with a U missed measured ones by 0.5 eV on average, and was about as often too wide as too narrow.", "With spin–orbit coupling a gap in r²SCAN+U+rVV10 is usually too narrow, so it needn't be nearer the real one than the gap without.", "r²SCAN+U+rVV10 can choose the wrong magnetic order, or give one to a crystal that really has none.", "With a U, an order of the d orbitals can distort a crystal far more than it really does."], "values": {"refractive_index_at_long_wavelengths": 2.05, "electronic_permittivity": 4.2, "refractive_index_at_589_nm": 2.12, "refractive_index_at_589_nm_by_polarisation": {"perpendicular to the ab plane": 1.94, "at 15° from a": 2.21, "at 15° from b": 2.21}, "birefringence_at_long_wavelengths": 0.234, "birefringence_at_589_nm": 0.265, "abbe_number": 19, "onset_of_direct_absorption_at_1_per_μm_eV": 3.25, "onset_above_band_gap_eV": 0.28, "onset_of_direct_absorption_at_10_per_μm_eV": 4.56, "direct_absorption_at_589_nm_per_μm": 0, "efficiency_of_an_ideal_solar_cell_0.5_μm_thick_by_direct_absorption_percent": 2.2}, "structure": {"cell": {"a": 9.009, "b": 5.204, "c": 7.052, "beta": 116.11}, "sites": [["Tl", "4i", 0.2122, 0, 0.6344], ["Fe", "2a", 0, 0, 0], ["C", "4i", 0.3937, 0, 0.1895], ["O", "4i", 0.2531, 0, 0.1973], ["O", "8j", 0.034, 0.2855, 0.8057]], "relaxed_in": "r²SCAN+U+rVV10 (U = 2.5 eV on Fe)", "starting_structure": "a calculated one from the Alexandria database"}, "ground_state": {"method": "r²SCAN+U+rVV10", "program": "dft", "energy_above_hull_meV_per_atom": 20, "magnetic_order": "antiferromagnetic"}, "notes_on_the_results": {"notes": ["Every transition is moved up by 0.49 eV, which makes the least direct gap 3.08 eV, as in HSE06. The band gap in HSE06 is 2.97 eV, and without phonons nothing is absorbed between the two.", "The transition across r²SCAN+U+rVV10's least direct gap is weak: its Kane energy 2|p|²/m is 0.01 eV, as a mean over polarisations. The first transition at that point whose mean Kane energy is 1 eV or more lies 1.48 eV higher.", "Some polarisation reaches 1 per μm at 3.18 eV, and at 3.59 eV all of them do, a spread of 0.41 eV. The first polarisation lies along b and the last at 43° from c, 90° apart. In between, the strongest absorption falls back to 1.9 per μm, at 3.58 eV.", "Up to 10 eV, the mean ε₂, smoothed by 0.1 eV, has peaks of 0.20 at 3.6 eV, 5.2 at 5.4 eV, 6.1 at 6.1 eV and 3.9 at 7.8 eV.", "Sunlight (AM1.5G) offers 2.0 mA/cm² above the band gap of 2.97 eV, of which a film 500 nm thick on a mirror, with no reflection at its front, absorbs 0.9 by direct transitions. With only the radiative loss of a perfect absorber with that gap, a film's efficiency would be 2.2%.", "The remaining notes are on the crystal's structure and ground state.", "The crystal's relaxation began in space group R-3m with 11 atoms in the primitive cell, and didn't keep that symmetry."]}, "run_times": {"this_property": ["HSE06 single point with band energies (22 atoms, 24 k-points, bands at 7 k-points, spin-polarised): 2.2 min on 16 vCPUs (Intel Xeon).", "r²SCAN+U+rVV10 single point with independent-particle optics (22 atoms, 144 k-points, 161 bands, k·p interpolation between the k-points, spin-polarised): 91 s on 16 vCPUs (AMD EPYC).", "r²SCAN+U+rVV10 single point with independent-particle optics (22 atoms, 144 k-points, 1 k-point for the optics, 45 empty bands, spin-polarised): 2.9 min on 16 vCPUs (Intel Xeon).", "Together these used 1.8 vCPU-hours."]}}